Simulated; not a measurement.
{"series": "MoCp(CO)2(NO)* + O* → Mo(cyclo[CCHCHCHCH])(CO)2(NO)* + OH* (Cp is cyclopentadienyl, C5H5) on Mo(110)", "what_changes": "the layer that covers the face", "about": "These values are gathered from the members' own records, and the series may have further members that aren't given here. A pair of members is compared in the methods that have both. The methods disagree on it if two put it in opposite orders, each by more than any stated margin, and it's otherwise too close to tell if one is within that margin. Signs are counted likewise. A percentage is null where the mean size is within the margin. Agreement between methods doesn't show that they're right.", "quantities": [{"quantity": "the top above the reactants, in eV", "methods_and_checks": ["Plane-wave PAW DFT. rev-vdW-DF2 made the structures and vibrations, from starts that learned potentials proposed, and r²SCAN+rVV10, optB88-vdW and RPBE are single points on those structures. optB88-vdW is close kin to rev-vdW-DF2, so their agreement shows little. RPBE has no dispersion, so it binds large fragments too weakly, to the slab and to each other. A star marks what is adsorbed. Energies are electronic, with no zero-point energy unless they say so. PET-MAD ran with D3 dispersion. A covered cell keeps its whole layer, and no barrier to getting through that is counted. Against 15 barriers of small molecules on Ru, Rh, Ir and NiAl, derived from measurements (three are those of functionals that match molecular beams, one of them RPBE), the mean absolute error was 0.41 eV (46% of the mean size) in rev-vdW-DF2, 0.50 (55%) in r²SCAN+rVV10, 0.35 (39%) in optB88-vdW and 0.16 (18%) in RPBE. On average rev-vdW-DF2 put the 7 from the gas 0.56 eV (77%) too low, the 5 splittings on the surface 0.29 eV (31%) too low and the 3 recombinations 0.28 eV (22%) too high. In rev-vdW-DF2, 29 differences between them of over 0.2 eV (0.87 on average) were 58% off, and 86% had the right sign. So rev-vdW-DF2 missed our pass mark (0.2 eV and 25%, with differences under 50% off and 85% right in sign). RPBE met it. Trends between faces are barely tested. No measured case had a halogen, a precursor or a large ligand, or was on Mo or a silicide. That check is of clean faces. Among spectators only two values were checked, water's binding among O on Ru and CO's barrier to burning among O on Rh (with 0.44 of a layer, against the measured 0.5), and the mean absolute error was 0.18 eV (20% of the mean size) in rev-vdW-DF2, 0.33 (37%) in r²SCAN+rVV10, 0.18 (21%) in optB88-vdW and 0.27 (30%) in RPBE. These are too few for a pass."], "members": [{"member": "none", "rev-vdW-DF2": 2.59, "r²SCAN+rVV10": 2.7, "optB88-vdW": 2.6, "RPBE": 2.67}, {"member": "O*, 8 in the cell, or 4.6 a nm²", "note": "Its own record lists doubts.", "rev-vdW-DF2": 2.94, "r²SCAN+rVV10": 3.06, "optB88-vdW": 2.95, "RPBE": 3.03}, {"member": "O*, 20 in the cell, or 11.4 a nm²", "note": "Its own record lists doubts. ", "rev-vdW-DF2": 2.19, "r²SCAN+rVV10": 2.34, "optB88-vdW": 2.17}]}]}